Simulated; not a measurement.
{"formula": "BaO", "space_group": "Fm-3m", "property": "surface energy and band edges", "of": {"face": "(1 1 0)", "termination": "BaO, with BaO at 1.96 Å beneath it as cut"}, "method": {"name": "r²SCAN on a slab, with HSE06 for the band edges that are marked so", "program": "dft", "known_error": "In our tests on ten faces, ionisation energies were on average 0.4 eV off in HSE06 and 0.8 in r²SCAN, and up to 1.1 and 1.7 too low (MgO), and seven faces' affinities 0.3 and 0.4 eV off on average, and up to 0.9 and 1.2; the surface energy is untested."}, "notes": ["The band edges are the crystal's own, and leave out the face's states in the gap.", "The cut breaks 18.4 Ba–O (2.77 Å) bonds per nm², for the two new faces together.", "The slab is bare and stoichiometric. A learned potential (PET-OMat) chose its cut and starting positions, from which r²SCAN relaxed it, with its middle held. A reconstruction may have been missed.", "The remaining notes are on the crystal's structure and ground state.", "The gap in r²SCAN is typically 20 to 30% too narrow, by our tests."], "values": {"surface_energy_J_per_m2": 0.84, "ionisation_energy_eV": 3.21, "electron_affinity_eV": 0.83, "ionisation_energy_hse06_eV": 3.8, "electron_affinity_hse06_eV": 0.48, "gap_at_face_eV": 1.91, "filled_surface_states_above_valence_top_eV": 0.47, "tensile_surface_stress_averaged_over_directions_N_per_m": 0.9, "outer_atoms_move_out_from_slab_middle_A": {"Ba": -0.03, "O": -0.3}}, "measured": ["The measured electron affinity is 0.57 eV (quoted on the web site homepages.ucl.ac.uk).", "A measured value depends on the face, and on how clean and flat the surface was.", "Measured on BaO (Fm-3m): electron affinity 0.57 eV.", "Measured on BaO (Fm-3m): electron affinity 1 eV (single crystal, approximate value, optical).", "Measured on BaO (Fm-3m): ionisation energy 5 eV (photoemission threshold)."], "structure": {"cell": {"a": 5.544}, "sites": [["Ba", "4a", 0, 0, 0], ["O", "4b", 0.5, 0.5, 0.5]], "relaxed_in": "r²SCAN", "starting_structure": "a measured one from the Crystallography Open Database", "slab": {"atoms": 22, "thickness_A": 21.6, "surface_cell": {"a": 3.92, "b": 5.54, "gamma": 90.0}}}, "ground_state": {"method": "r²SCAN", "program": "dft", "energy_above_hull_meV_per_atom": 0, "magnetic_order": "none"}, "notes_on_the_results": {"notes": ["Another cut of this face gives 0.6 J/m²."]}, "run_times": {"this_property": ["The learned potential PET-OMat, first guess at the structure, which DFT may not use (2 atoms): 9 s on 4 vCPUs (AMD EPYC).", "The learned potential PET-OMat, screening and relaxations of candidate slabs, 3 runs (at most 128 atoms): from 21 s (1 face) to 44 s (7 faces) on 16 vCPUs (AMD EPYC), summing to 92 s.", "r²SCAN relaxation in a fixed cell, 3 runs (cell with vacuum): from 12 s (12 atoms, 25 k-points, 3 steps) to 25 s (16 atoms, 15 k-points, 4 steps) on 4 vCPUs (AMD EPYC), summing to 62 s.", "r²SCAN relaxation in a fixed cell, 7 runs (cell with vacuum): from 19 s (22 atoms, 15 k-points, 5 steps) to 3.3 min (72 atoms, 6 k-points, 7 steps) on 16 vCPUs, summing to 9.7 min.", "r²SCAN single point, 16 runs: from 1 s (2 atoms, 324 k-points) to 51 s (52 atoms, 3 k-points, cell with vacuum) on 4 vCPUs (AMD EPYC), summing to 4.0 min.", "r²SCAN single point, 4 runs (cell with vacuum): from 18 s (44 atoms, 12 k-points) to 63 s (72 atoms, 8 k-points) on 16 vCPUs, summing to 2.5 min.", "r²SCAN single point with band energies, 5 runs (cell with vacuum): from 12 s (16 atoms, 36 k-points, bands at 23 k-points) to 2.1 min (72 atoms, 8 k-points, bands at 18 k-points) on 16 vCPUs, summing to 4.8 min.", "r²SCAN single point with band energies (2 atoms, 6×6×6 k-mesh, bands at 1 k-point): 1 s on 4 vCPUs (AMD EPYC).", "HSE06 single point, 6 runs: from 5 s (2 atoms, 6×6×6 k-mesh) to 13 min (52 atoms, 3 k-points, cell with vacuum) on 16 vCPUs, summing to 26 min.", "Together these used 12 vCPU-hours.", "These runs were for 5 cuts of its faces together."]}}